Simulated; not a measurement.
{"compound": "Eu(diglyme)(hfac)3", "formula": "C21H17EuF18O9", "g_per_mol": 907.3, "ligands_with_charges_guessed_from_their_bond_lengths": {"diglyme": "COCCOCCOC, bound by 3 O", "hfac": "FC(F)(F)C(=O)C=C([O-])C(F)(F)F, bound by 2 O"}, "crystal": "The start is a measured structure (at 158 K, William J. Evans et al., 2002, doi:10.1039/b104095m; COD 7010816). Some of its sites were disordered, and only one of each was kept. As it's used here, it's in P2_1/c and is made of molecules, with 4 C21H17EuF18O9 in a primitive cell.", "method": "Plane-wave PAW DFT in VASP 6.6.1, at 520 eV, without spin–orbit coupling. rev-vdW-DF2 relaxed the crystal, with its cell and in its starting symmetry unless a mode at Γ proved clearly unstable, and the free molecule. r²SCAN-D4, r²SCAN+rVV10 and, in all but the dearest crystals, PBE0-D4 are single points on those structures. The compound is taken to stay this crystal and to evaporate whole: melting, other crystal forms, the loss of a ligand and decomposition weren't calculated, so a value doesn't show that it can be sublimed. Each molecule is in a cube that keeps it over 9 Å from its images, with a dipole correction. The crystal's k-mesh is 2×1×1 for its energies, in a primitive cell of 9.8×15.4×20.3 Å, and repeats over at least 10.5 Å for its relaxation. PBE0's exact exchange is cut off at 7 Å in both phases. No larger or smaller molecule was tried in the vapour. Its vibrations weren't calculated, so it has no vapour pressure, and the crystal's stability is untested.", "known_errors": ["In a check against measurements, rev-vdW-DF2 met our marks for enthalpies and temperatures, but missed our mark for changes between like compounds. They're mostly halides, carbonyls, cyclopentadienyls and β-diketonates, with no amide or alkoxide. Some vibrations, single points and gases' shapes were redone after its first scores.", "On 69 measured crystals the enthalpy's mean error was 13% in rev-vdW-DF2, 13% in r²SCAN-D4, 19% in r²SCAN+rVV10 and 11% in PBE0-D4, with biases of +8%, +3%, +17% and +3%. Part of that is the measurements', as two of one compound differ by 13% on average, in the 39 that have several. In rev-vdW-DF2 the change between 92 like pairs was off by 14 kJ/mol (81% of its mean size), with the right sign in 40 of the 53 changes of 10 kJ/mol or more.", "On 29, the kelvins at which a measured pressure is reached were off by 8%, 12%, 8% and 12%, in that order of methods, and the pressures by a mean 1.0, 1.6, 1.0 and 1.7 powers of ten. For the 16 metal-organics, hypothetical packings included, log10 of the calculated pressure over the measured one averaged +1.2, +1.9, +0.1 and +2.4, and 9 M(acac)3's entropies of sublimation were 12 to 20% too high, which r²SCAN+rVV10's high enthalpies offset.", "Hypothetical packings were off by 24% in 25 enthalpies and 15% in 6 temperatures, in rev-vdW-DF2. The worst temperature, ZrBr4's, was off by -44%.", "A second DFT program, our DFT code, repeated 44 early crystals' static energies on the same structures. It differed by a mean 1.5% in r²SCAN+rVV10, but was always lower in rev-vdW-DF2: by 4 to 7% for compounds with carbon, and by up to 18% for halides.", "In small crystals, 680 eV (six tested) or finer grids (five) moved the static energies by 0.6% at most. Another 3 Å on the least vacuum and the mesh's least repeat (eleven) moved them by up to 0.3%, or 2% in SbI3. A larger cell for the vibrations moved six crystals' entropies by up to 1.6%, and their lowest optical modes by up to 7%, but in 39 whose first cell had forces of over 0.04 eV/Å it moved the entropy by up to 6%, and in 17 of those a low mode by 10 to 58%. ", "For a random 30 early molecules of over 35 atoms, a longer search of the gas's shapes, from another seed, gained at most 0.6 kJ/mol (0.3% of the static energy). "], "spin": {"net_unpaired_electrons": "0", "about": "No other spin of the crystal's own molecule was calculated. The 4f shell of Eu is held in the core, and isn't counted."}, "sublimation": [{"change": "Eu(diglyme)(hfac)3, crystal → Eu(diglyme)(hfac)3, gas", "static_energy_kJ_per_mol": {"rev-vdW-DF2": 152.2, "r²SCAN-D4": 147.2, "r²SCAN+rVV10": 184.4, "PBE0-D4": 123.2, "range": "61.2 kJ/mol, 40% of their mean size"}, "enthalpy_at_298_K_kJ_per_mol_guessed_as_2RT_less": {"rev-vdW-DF2": 147.3, "r²SCAN-D4": 142.2, "r²SCAN+rVV10": 179.4, "PBE0-D4": 118.3, "range": "61.1 kJ/mol, 42% of their mean size"}}], "parts_of_the_first_static_energy_kJ_per_mol": {"parting_the_rigid_molecules_in_rev-vdW-DF2": 171.9, "their_relaxing_in_the_gas_in_rev-vdW-DF2": -19.7, "the_D4_term_of_r²SCAN-D4": 88.3, "the_D4_term_of_PBE0-D4": 139.5}, "in_rev-vdW-DF2": {"mean_bonds_Å": {"measured": {"Eu–O": 2.454}, "relaxed_crystal": {"Eu–O": 2.452}, "gas": {"Eu–O": 2.444}}, "crystal": {"density_g_per_cm3": 2.036, "short_contacts_between_molecules_Å": {"F···H": 2.39, "O···H": 2.53, "F···F": 2.77}, "space_group": "P2_1/c", "hall_symbol": "-P 2ybc", "cell_Å_and_degrees": [9.786, 15.353, 20.262, 90.0, 103.469, 90.0], "fractional_sites": "Eu 0.0670 0.3079 0.8775; F 0.4372 0.4271 0.0629; F 0.3560 0.3563 0.1400; F 0.5400 0.3066 0.1074; F 0.2730 0.0141 0.9326; F 0.1428 0.0121 0.0074; F 0.3720 0.0262 0.0412; F 0.6143 0.3009 0.9706; F 0.7963 0.2766 0.0547; F 0.6573 0.1684 0.0119; F 0.6749 0.0205 0.8128; F 0.8736 0.0206 0.7798; F 0.7006 0.1071 0.7304; F 0.6050 0.4516 0.7709; F 0.5993 0.4360 0.6626; F 0.5598 0.3233 0.7223; F 0.0048 0.3579 0.5858; F 0.0827 0.2314 0.6308; F 0.2079 0.3499 0.6593; O 0.2261 0.3385 0.9861; O 0.1391 0.1722 0.9355; O 0.9046 0.2834 0.9455; O 0.9257 0.1887 0.8249; O 0.8468 0.3620 0.8066; O 0.0813 0.3107 0.7610; O 0.3046 0.2577 0.8594; O 0.9986 0.4566 0.9157; O 0.2300 0.4310 0.8644; C 0.3288 0.2028 0.0309; C 0.7668 0.1600 0.8966; C 0.8654 0.3619 0.6907; C 0.3135 0.2934 0.0283; C 0.2380 0.1493 0.9845; C 0.8082 0.2277 0.9431; C 0.8285 0.1464 0.8414; C 0.7971 0.3726 0.7438; C 0.0039 0.3315 0.7042; C 0.4128 0.3457 0.0850; C 0.2572 0.0498 0.9921; C 0.7198 0.2420 0.9962; C 0.7687 0.0724 0.7916; C 0.6397 0.3970 0.7243; C 0.0742 0.3185 0.6441; C 0.3104 0.1765 0.8240; C 0.8591 0.4801 0.9224; C 0.3826 0.3242 0.8336; C 0.0634 0.5301 0.8906; C 0.3759 0.4075 0.8716; C 0.2172 0.5110 0.9001; H 0.4100 0.1735 0.0705; H 0.6837 0.1163 0.9034; H 0.8103 0.3770 0.6390; H 0.2402 0.1304 0.8411; H 0.4190 0.1513 0.8367; H 0.2755 0.1868 0.7688; H 0.7935 0.4994 0.8727; H 0.8680 0.5341 0.9589; H 0.8143 0.4223 0.9409; H 0.3372 0.3327 0.7789; H 0.4933 0.3035 0.8412; H 0.0495 0.5889 0.9197; H 0.0122 0.5411 0.8365; H 0.4256 0.4009 0.9261; H 0.4296 0.4595 0.8499; H 0.2686 0.5023 0.9543; H 0.2686 0.5644 0.8788"}, "gas": {"Eu(diglyme)(hfac)3": {"search": "The learned potential OrbMol-v2 relaxed 16 shaken starts, with any groups turned, and no other isomer tried. DFT relaxed the shape that it has in the crystal's start, and the potential's lowest. They ended within 0.3 kJ/mol.", "ligand_atoms_at_bonding_distance": "Eu has 9 O", "dipole_D": 8.66, "structure_Å": "Eu 0.540 0.240 0.428; F -2.259 3.333 4.521; F -0.151 2.766 4.785; F -0.715 4.223 3.239; F -3.715 -1.940 2.248; F -4.385 -0.669 0.583; F -4.852 -0.104 2.654; F -2.197 3.151 -2.634; F -3.603 2.536 -1.059; F -3.789 1.706 -3.085; F -2.705 -2.808 -3.258; F -1.820 -3.719 -1.468; F -0.544 -3.195 -3.179; F 1.282 0.412 -4.437; F 3.171 1.369 -3.844; F 3.181 -0.669 -4.666; F 3.963 -4.046 -1.501; F 2.305 -4.354 -0.094; F 4.157 -3.385 0.586; O -0.150 1.705 2.198; O -1.663 -0.397 1.158; O -1.033 1.361 -0.899; O -0.361 -1.408 -1.015; O 1.710 0.472 -1.659; O 2.140 -1.543 0.203; O 0.688 -1.216 2.520; O 1.533 2.579 0.094; O 2.519 0.786 1.951; C -2.437 1.236 2.728; C -2.147 -0.325 -2.191; C 2.787 -1.617 -2.100; C -1.222 1.922 2.832; C -2.552 0.112 1.896; C -1.933 0.967 -1.700; C -1.336 -1.408 -1.816; C 2.303 -0.343 -2.422; C 2.683 -2.105 -0.791; C -1.106 3.073 3.852; C -3.895 -0.647 1.853; C -2.894 2.090 -2.136; C -1.617 -2.791 -2.441; C 2.494 0.183 -3.859; C 3.290 -3.484 -0.464; C 0.155 -2.558 2.437; C 1.305 3.384 -1.085; C 1.969 -1.198 3.172; C 2.885 2.686 0.561; C 2.418 0.235 3.282; C 2.931 2.167 1.973; H -3.288 1.553 3.323; H -2.962 -0.494 -2.889; H 3.284 -2.214 -2.859; H -0.799 -2.489 1.903; H -0.008 -2.948 3.455; H 0.852 -3.208 1.885; H 1.963 3.058 -1.905; H 1.493 4.440 -0.835; H 0.258 3.240 -1.367; H 2.688 -1.797 2.585; H 1.872 -1.628 4.186; H 3.198 3.746 0.556; H 3.559 2.114 -0.106; H 1.695 0.836 3.863; H 3.407 0.279 3.772; H 2.240 2.740 2.616; H 3.959 2.235 2.372"}}}, "run_times": ["r²SCAN single point on a molecule, to choose its spin, in VASP (66 atoms): 145 s on 16 vCPUs (Intel Xeon).", "rev-vdW-DF2 relaxation of a crystal and its cell in VASP (264 atoms): 8,138 s on 32 vCPUs (Intel Xeon).", "single points on a crystal, up to r²SCAN+rVV10, in VASP (264 atoms): 1,902 s on 32 vCPUs (Intel Xeon).", "single points on a crystal, up to PBE0, in VASP (264 atoms): 24,015 s on 32 vCPUs (AMD EPYC).", "rev-vdW-DF2 single point on a molecule in its crystal's shape, in VASP (66 atoms): 536 s on 16 vCPUs (Intel Xeon).", "a search of a molecule's shapes, with the learned potential OrbMol-v2 (66 atoms): 193 s on 8 vCPUs (AMD EPYC).", "rev-vdW-DF2 relaxation of a molecule in VASP, 2 runs (66 atoms): 3,490 to 3,664 s each on 16 vCPUs (AMD EPYC, Intel Xeon).", "single points on a molecule, up to r²SCAN+rVV10, in VASP (66 atoms): 1,382 s on 16 vCPUs (AMD EPYC).", "single points on a molecule, up to PBE0, in VASP (66 atoms): 3,636 s on 16 vCPUs (Intel Xeon)."]}